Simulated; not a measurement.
{"material": "amorphous SiO₂/largely crystalline HfO₂ with an oxide layer of 50% Be and 50% Cs", "family": "dipole layers between amorphous silica and largely crystalline hafnia", "design": {"dopant": "Cs", "codopant": "Be", "share": 50}, "added_cations_1e14_per_cm2": {"Be": 3.63, "Cs": 3.63}, "method": "Learned potentials made this structure. NEP89 quenched the two films, and PET-MAD relaxed them, and then, with every mass set to 25 u, melted the middle of the stack at 5000 K, held it at 3200 K for 4.5 ps, cooled it to 1400 K in 9 ps and then to 100 K, and relaxed it. r²SCAN at 500 eV (PAW, Γ point, dipole correction) then relaxed it for up to 12 steps, towards 0.12 eV/Å. Atoms tagged 0 stayed where the potentials put them, and those tagged 2 moved as one body. The undoped stacks' and crystalline oxides' values were calculated beforehand in the DFT code, with the same PAW files. A threshold shift is the vacuum step of a blank, which is the same stack with a layer of HfO₂, less this stack's.", "check_against_measurements": "This method missed its check: for six elements, differences between mean shifts were 0.32 V off, where 0.25 was allowed and predicting no change gives 0.44. That supports a large change's direction, and not its size. The other quantities are unchecked. No measured shift was compared for Be. No measured shift was compared for Cs.", "limits": "There is no silicon channel, gate metal or fixed charge, and the layer was put at the interface by hand. The potentials have no explicit long-range electrostatics. PET-MAD's energies favour large dipoles more than r²SCAN's do, so it probably exaggerates differences between layers. The slab's free faces can set its gap. The melt's height is fixed by an assumed volume for each oxide, which the added thickness mostly repeats.", "note": "This is one small glass. Its step scatters from glass to glass by 0.6 to 1.2 V, depending on the layer, so only the mean of many is a prediction. A state's shares are as the DFT code divides it among the atoms, and another division would give other shares.", "zero_of_the_shifts": "The blank only adds HfO₂ to HfO₂, which should shift nothing, yet its vacuum step lies 0.26 ± 0.05 V from that of the stack with no layer, for an unknown cause. So the zero of these shifts is unsure by about that much, and those from the blank were mostly more negative than the measured ones.", "threshold_shift_of_all_cells_V": {"mean": -1.373, "standard_error": 0.101, "cells": 124, "mean_from_the_stack_with_no_layer": -1.105}, "r2SCAN": {"vacuum_step_hafnia_less_silica_eV": -0.082, "slab_gap_eV": 4.161, "highest_filled_state_shares": {"Si": 0.0, "O": 0.95, "Hf": 0.04, "Be": 0.01, "Cs": 0.0}, "lowest_empty_state_shares": {"Si": 0.33, "O": 0.63, "Hf": 0.01, "Be": 0.01, "Cs": 0.02}, "threshold_shift_V": -1.458, "largest_force_left_eV_per_angstrom": 0.05, "dopants": {"Be": {"effective_coordination_number": 3.16, "oxygen_bond_angstrom": 1.577, "share_of_its_oxygens_on_Si": 0.58, "share_of_its_oxygens_on_Hf": 0.42}, "Cs": {"effective_coordination_number": 5.94, "oxygen_bond_angstrom": 3.028, "share_of_its_oxygens_on_Si": 0.55, "share_of_its_oxygens_on_Hf": 0.5}}, "Si_O_Si_bridges": 43, "oxygens_on_one_Si": 10, "O_O_bonds": 0}, "structure_from_the_learned_potentials": {"cell_angstrom": [10.5, 10.5, 30.0], "elements": "Si O Si O O O O Si Si Si O Si Si O O O O O Si O O O Si Si O O Si O O Si Si O Si O O O O O Si O O Si O O O O O Si Si O O O O Si Si O O O O O O Si Si O O O O Si O Si O O O Hf Hf O Hf Hf O Hf Hf O O O O O O O O O Hf Hf Hf O O O O O O O Hf Hf Hf Hf O O O O Hf O O O Hf O O Hf O O O O O Hf O O O O O Hf O O O O Hf O Hf Hf Hf Hf O O O O O Hf Be Be Cs O O Cs O Cs O Be O Be O Cs", "tags": "11111001000011011001110101010110000100111000010100101100000111001011101122211121121121111122211112121112121211111212221211212212111211111211122111111111111111", "positions_angstrom": [[6.385, 6.832, 10.109], [9.084, 2.417, 12.702], [0.769, 5.262, 13.059], [3.201, 2.554, 11.379], [6.917, 0.124, 9.846], [4.228, 0.771, 6.431], [3.615, 0.023, 8.785], [10.003, 6.422, 10.537], [8.544, 1.323, 6.547], [1.654, 8.799, 7.051], [7.317, 7.693, 6.528], [6.32, 3.353, 6.583], [7.745, 5.396, 12.15], [7.556, 2.966, 10.423], [10.498, 6.438, 8.972], [8.117, 6.792, 12.915], [8.89, 5.288, 10.954], [3.289, 8.769, 6.882], [4.272, 9.977, 7.4], [6.411, 5.701, 11.279], [1.258, 3.791, 12.339], [9.46, 7.923, 10.943], [1.027, 1.058, 6.262], [6.119, 3.091, 9.601], [3.034, 5.487, 8.448], [5.214, 1.974, 10.264], [7.544, 6.204, 7.17], [6.938, 8.142, 10.915], [8.376, 9.32, 8.411], [3.072, 0.979, 11.693], [10.192, 1.107, 15.618], [3.107, 3.1, 7.557], [0.102, 6.146, 7.392], [7.594, 2.522, 5.998], [7.888, 10.376, 6.131], [7.356, 2.146, 17.939], [9.104, 5.886, 6.864], [1.35, 9.315, 8.593], [2.259, 3.794, 11.038], [9.211, 0.766, 10.667], [0.65, 6.142, 11.638], [2.081, 4.222, 8.092], [1.308, 1.248, 7.868], [0.946, 4.78, 7.085], [2.177, 1.953, 5.484], [1.758, 6.072, 13.948], [8.712, 1.345, 8.191], [5.86, 0.677, 10.942], [7.343, 9.203, 7.131], [6.665, 4.953, 6.59], [2.616, 0.862, 13.22], [1.139, 9.95, 6.004], [4.469, 0.07, 11.582], [4.063, 5.522, 9.692], [8.544, 0.18, 9.315], [5.803, 9.532, 7.523], [6.145, 2.661, 8.061], [0.892, 7.412, 6.742], [7.179, 6.339, 8.749], [7.253, 4.367, 13.27], [1.53, 3.708, 9.574], [8.222, 1.858, 11.513], [2.012, 0.276, 8.979], [4.918, 3.121, 5.746], [3.221, 5.117, 11.032], [10.025, 1.533, 5.902], [1.919, 0.504, 10.589], [8.198, 8.148, 11.999], [5.239, 4.437, 9.502], [3.613, 2.255, 6.257], [4.795, 6.973, 9.758], [6.876, 1.128, 12.155], [2.119, 9.634, 22.667], [9.125, 7.962, 23.798], [0.386, 5.526, 22.189], [7.372, 6.304, 20.297], [9.154, 2.673, 21.598], [7.761, 3.581, 15.027], [9.134, 4.536, 22.695], [3.811, 0.351, 19.346], [5.668, 7.736, 20.036], [7.376, 6.718, 23.925], [10.026, 4.526, 13.834], [7.446, 1.083, 21.376], [5.623, 1.57, 23.372], [3.953, 1.421, 17.613], [4.044, 8.896, 20.127], [8.776, 7.344, 18.158], [2.762, 2.529, 15.46], [5.998, 10.09, 18.312], [3.866, 0.235, 23.204], [7.367, 0.234, 23.216], [5.622, 7.971, 23.791], [0.364, 6.47, 20.308], [3.856, 3.566, 21.197], [8.88, 10.094, 18.413], [0.513, 1.891, 14.411], [3.878, 9.157, 24.508], [7.369, 8.897, 20.179], [9.126, 1.566, 23.388], [0.392, 0.347, 19.266], [2.24, 2.722, 17.358], [7.441, 8.834, 17.551], [3.886, 5.529, 22.188], [5.51, 1.815, 19.689], [2.125, 1.57, 23.37], [5.938, 4.551, 18.59], [2.114, 7.064, 21.991], [7.529, 5.614, 18.329], [3.731, 0.976, 21.329], [0.237, 9.023, 20.166], [4.03, 6.129, 20.199], [2.11, 2.592, 21.556], [5.636, 4.543, 22.684], [8.924, 4.484, 19.132], [0.365, 0.232, 23.215], [5.616, 7.063, 21.985], [3.875, 6.716, 23.928], [6.023, 3.128, 15.767], [0.371, 9.152, 24.516], [8.922, 2.136, 15.806], [7.388, 0.716, 19.372], [7.365, 9.155, 24.516], [2.026, 1.796, 19.417], [2.135, 4.54, 22.686], [0.376, 6.712, 23.934], [7.372, 3.583, 21.23], [7.391, 5.527, 22.187], [0.402, 3.604, 21.18], [9.799, 10.143, 15.146], [9.345, 1.847, 19.568], [5.624, 9.635, 22.656], [5.445, 2.884, 17.77], [2.122, 9.775, 18.835], [9.325, 3.089, 17.872], [9.191, 7.78, 20.107], [5.614, 2.672, 21.617], [2.122, 7.966, 23.796], [3.496, 4.15, 17.988], [2.464, 6.737, 18.411], [0.427, 0.984, 21.334], [9.128, 7.059, 21.99], [9.119, 9.63, 22.67], [2.09, 7.836, 19.942], [8.501, 9.48, 14.586], [3.403, 5.552, 18.792], [5.104, 0.28, 14.901], [0.42, 1.173, 17.126], [0.587, 3.802, 17.386], [0.448, 6.539, 16.416], [8.254, 4.675, 16.579], [1.068, 8.872, 12.991], [7.482, 9.019, 15.638], [2.082, 1.838, 14.322], [6.149, 7.295, 18.087], [10.324, 2.996, 13.388], [8.382, 9.328, 13.029], [4.371, 5.312, 14.415]]}, "structure_after_r2SCAN": {"cell_angstrom": [10.5, 10.5, 30.0], "elements": "Si O Si O O O O Si Si Si O Si Si O O O O O Si O O O Si Si O O Si O O Si Si O Si O O O O O Si O O Si O O O O O Si Si O O O O Si Si O O O O O O Si Si O O O O Si O Si O O O Hf Hf O Hf Hf O Hf Hf O O O O O O O O O Hf Hf Hf O O O O O O O Hf Hf Hf Hf O O O O Hf O O O Hf O O Hf O O O O O Hf O O O O O Hf O O O O Hf O Hf Hf Hf Hf O O O O O Hf Be Be Cs O O Cs O Cs O Be O Be O Cs", "tags": "11111001000011011001110101010110000100111000010100101100000111001011101122211121121121111122211112121112121211111212221211212212111211111211122111111111111111", "positions_angstrom": [[6.374, 6.906, 10.076], [9.15, 2.46, 12.685], [0.833, 5.279, 12.994], [3.215, 2.531, 11.367], [6.93, 0.159, 9.809], [4.228, 0.771, 6.431], [3.615, 0.023, 8.785], [9.999, 6.459, 10.511], [8.544, 1.323, 6.547], [1.654, 8.799, 7.051], [7.317, 7.693, 6.528], [6.32, 3.353, 6.583], [7.737, 5.507, 12.088], [7.612, 3.008, 10.387], [10.498, 6.438, 8.972], [8.145, 6.903, 12.837], [8.858, 5.359, 10.888], [3.289, 8.769, 6.882], [4.272, 9.977, 7.4], [6.373, 5.81, 11.272], [1.243, 3.795, 12.241], [9.497, 7.977, 10.845], [1.027, 1.058, 6.262], [6.164, 3.137, 9.593], [3.034, 5.487, 8.448], [5.26, 2.044, 10.292], [7.544, 6.204, 7.17], [6.966, 8.219, 10.841], [8.376, 9.32, 8.411], [3.143, 0.944, 11.649], [10.504, 1.168, 15.432], [3.107, 3.1, 7.557], [0.102, 6.146, 7.392], [7.594, 2.522, 5.998], [7.888, 10.376, 6.131], [7.75, 2.353, 17.742], [9.104, 5.886, 6.864], [1.35, 9.315, 8.593], [2.296, 3.773, 10.996], [9.24, 0.8, 10.636], [0.646, 6.16, 11.597], [2.081, 4.222, 8.092], [1.308, 1.248, 7.868], [0.946, 4.78, 7.085], [2.177, 1.953, 5.484], [1.909, 6.04, 13.811], [8.712, 1.345, 8.191], [5.912, 0.724, 10.921], [7.343, 9.203, 7.131], [6.665, 4.953, 6.59], [2.784, 0.771, 13.184], [1.139, 9.95, 6.004], [4.535, 0.044, 11.469], [4.088, 5.542, 9.671], [8.544, 0.18, 9.315], [5.803, 9.532, 7.523], [6.145, 2.661, 8.061], [0.892, 7.412, 6.742], [7.179, 6.339, 8.749], [7.323, 4.416, 13.144], [1.537, 3.684, 9.552], [8.279, 1.906, 11.486], [2.012, 0.276, 8.979], [4.918, 3.121, 5.746], [3.249, 5.097, 10.998], [10.025, 1.533, 5.902], [1.94, 0.498, 10.583], [8.252, 8.242, 11.9], [5.286, 4.483, 9.468], [3.613, 2.255, 6.257], [4.784, 7.014, 9.712], [6.932, 1.181, 12.122], [2.56, 9.78, 22.367], [9.566, 8.108, 23.497], [0.827, 5.672, 21.889], [7.789, 6.468, 19.996], [9.594, 2.824, 21.318], [8.129, 3.637, 14.797], [9.576, 4.682, 22.394], [4.257, 0.489, 19.065], [6.1, 7.915, 19.769], [7.817, 6.863, 23.625], [10.1, 4.543, 13.775], [7.879, 1.25, 21.092], [6.065, 1.716, 23.072], [4.355, 1.582, 17.336], [4.468, 9.055, 19.876], [9.147, 7.516, 17.84], [3.075, 2.673, 15.177], [6.37, 10.263, 18.068], [4.308, 0.381, 22.904], [7.809, 0.38, 22.916], [6.064, 8.117, 23.491], [0.817, 6.616, 19.984], [4.296, 3.715, 20.902], [9.253, 10.302, 18.06], [0.764, 1.976, 14.199], [4.319, 9.303, 24.207], [7.819, 9.068, 19.877], [9.567, 1.712, 23.087], [0.818, 0.493, 18.966], [2.637, 2.863, 17.105], [7.817, 9.014, 17.281], [4.327, 5.675, 21.887], [5.917, 1.964, 19.425], [2.566, 1.716, 23.069], [6.291, 4.752, 18.292], [2.556, 7.209, 21.69], [7.888, 5.794, 18.012], [4.152, 1.121, 21.036], [0.629, 9.162, 19.803], [4.465, 6.285, 19.905], [2.55, 2.736, 21.257], [6.077, 4.689, 22.384], [9.323, 4.72, 18.837], [0.806, 0.378, 22.914], [6.058, 7.208, 21.685], [4.317, 6.861, 23.628], [6.391, 3.167, 15.552], [0.812, 9.298, 24.216], [9.255, 2.199, 15.666], [7.808, 0.881, 19.102], [7.806, 9.301, 24.216], [2.446, 1.951, 19.125], [2.576, 4.686, 22.386], [0.817, 6.857, 23.634], [7.814, 3.742, 20.924], [7.832, 5.673, 21.887], [0.839, 3.753, 20.887], [10.069, 10.223, 14.925], [9.774, 2.011, 19.293], [6.066, 9.781, 22.355], [5.841, 3.039, 17.531], [2.562, 9.924, 18.557], [9.686, 3.279, 17.644], [9.618, 7.883, 19.8], [6.059, 2.831, 21.34], [2.563, 8.112, 23.496], [3.871, 4.326, 17.67], [2.975, 6.949, 18.086], [0.863, 1.122, 21.036], [9.57, 7.205, 21.689], [9.56, 9.776, 22.37], [2.534, 7.996, 19.638], [8.738, 9.636, 14.374], [3.879, 5.73, 18.482], [5.296, 0.326, 14.816], [0.885, 1.208, 16.835], [0.962, 3.891, 17.097], [0.856, 6.668, 16.31], [8.581, 4.797, 16.311], [1.233, 8.826, 12.859], [7.701, 9.171, 15.372], [2.321, 1.892, 14.164], [6.532, 7.476, 17.815], [10.508, 3.012, 13.228], [8.535, 9.466, 12.84], [4.545, 5.28, 14.383]]}, "run_times": ["melt and quench of 2 cells with the learned potential PET-MAD, 64 runs (158 atoms): 2,095 to 4,221 s each on 4 vCPUs (AMD EPYC, Intel Xeon).", "r²SCAN relaxation, 125 runs (158 atoms): 93 to 1,151 s each on 16 vCPUs (AMD EPYC, Intel Xeon).", "HSE06 single point, 4 runs (158 atoms): 336 to 896 s each on 16 vCPUs (AMD EPYC, Intel Xeon)."]}